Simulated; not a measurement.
{"formula": "Y5ZnSe4", "space_group": "I4/m", "property": "optical response and colour of a metal", "method": {"name": "r²SCAN", "program": "dft", "known_error": "In our tests on 21 metals, its reflectance near 633 nm missed the measured one by 4 percentage points in the median, but by 19 to 28 in copper, TiN and AuAl₂, and in an earlier test by 38 in VN."}, "notes": ["The spectrum is that of independent particles, without local fields or spin–orbit coupling. The free electrons' damping isn't calculated, but taken as 0.1 eV. The transitions between bands are smeared by 0.1 eV, and their lifetimes, which would smooth peaks and dips, are left out.", "A reflectance is a flat surface's at normal incidence, and the colour is that of its mirror reflection in daylight. They and ε are means over polarisations. The film is free-standing and has that mean ε, and the sunlight is AM1.5G. The sphere is far smaller than the wavelength, and a value for a range is a mean over photon energy.", "The lowest plasmon is taken as the first energy at which ε₁ rises through zero with an ε₂ under 2, or under 5 if that zero is sharp. The strongest peak of energy loss can lie far higher. Over 8 eV ε₁ often grazes zero, so the plasmon can be many eV wide, and another zero could have counted. Its energy hasn't been tested against measurement."], "structure": {"cell": {"a": 9.167, "c": 5.784}, "sites": [["Y", "2a", 0, 0, 0], ["Y", "8h", 0.2087, 0.4025, 0], ["Zn", "2b", 0, 0, 0.5], ["Se", "8h", 0.0963, 0.6964, 0]], "relaxed_in": "r²SCAN", "starting_structure": "a calculated one from the Alexandria database"}, "values": {"unscreened_plasma_energy_of_free_electrons_eV": 2.55, "least_unscreened_plasma_energy_over_polarisations_eV": 2.47, "polarisation_of_plasmon_and_onset": "none, as they are those of the mean ε", "lowest_plasmon_eV": 15.5, "interband_onset_eV": null, "reflectance_percent": {"450 nm": 31, "550 nm": 36, "633 nm": 42, "650 nm": 44}, "permittivity_at_633_nm": {"ε1": -0.95, "ε2": 8.3}, "interband_ε2": {"0.5 eV": 30, "0.75 eV": 30, "1 eV": 24, "1.25 eV": 21, "1.5 eV": 15, "2 eV": 8.1, "3 eV": 5.5, "5 eV": 5.1}, "plasmonic_quality_−ε1/ε2_at_633_nm": 0.11, "colour_CIELAB": {"L*": 67, "a*": 2, "b*": 8, "C*": 8}, "sunlight_absorbed_by_an_opaque_piece_percent": 54, "daylight_through_a_10_nm_film_percent": 49, "width_of_hyperbolic_range_eV": 0.0, "absorption_of_a_small_sphere_in_water_um2_per_um3": {"400 to 700 nm": 28, "700 to 1350 nm": 8.8}, "mean_interband_ε2_from_800_to_2500_nm": 24}, "ground_state": {"method": "r²SCAN", "program": "dft", "energy_above_hull_meV_per_atom": 0, "magnetic_order": "none"}, "notes_on_the_results": {"notes": ["The free electrons' plasma energy is 2.55 eV (2.5 across c and 2.7 along c). The mean ε₁ first rises through zero at 0.51 eV, but with an ε₂ of 34 that is too damped to count as a plasmon. The lowest zero that is sharp, or has little loss, is the plasmon at 15.50 eV.", "Up to 8 eV, the mean ε₂ of the transitions between bands has a local peak of 7.4 at 6.5 eV. It is already over 1 at 0.3 eV, the lowest energy that is looked at, so no onset is given. A clear window, in which it stays under 1 just above the plasmon, is looked for only where the plasmon lies under 5 eV.", "At 633 nm, depending on the polarisation, it reflects 43% across c and 39% along c, a contrast of 3 points by the unrounded values.", "Between 0.5 and 5 eV, a small sphere of it in water absorbs with its most prominent peak at 3.09 eV, where its cross-section for each volume is 35 μm² per μm³ and ε is 0.97 + 5.2i for the polarisation that absorbs most. The sphere's plasmon needs ε₁ near −3.5 and a small ε₂.", "From 0.76 eV to 1.11 eV, ε₁ is negative for one polarisation and positive for another, and that is the widest of several such stretches. But to count as hyperbolic it has to be larger in size than ε₂ in both, and no such range is 0.05 eV wide. Within that stretch it comes nearest at 0.84 eV, where ε is −0.81 + 30i across c and 2.6 + 23i along c."]}, "run_times": {"this_property": ["r²SCAN single point with independent-particle optics (10 atoms, 256 k-points, 93 empty bands, k·p interpolation between the k-points): 34 min on 4 vCPUs (AMD EPYC)."]}}